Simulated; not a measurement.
{"formula": "Co2AgZn3", "space_group": "Cmmm", "property": "Bader charges", "method": {"name": "r²SCAN, with Bader's analysis of the density", "program": "our DFT code", "known_error": "In our tests on over 100 crystals, our DFT code's and VASP's mean charges of an element differed by 0.01 e in the median, and by about 0.3 e at most, in perchlorates, where our DFT code's match a calculation with all the electrons."}, "notes": ["Sites are numbered by element in the order of the structure's list, and are given only where an element's atoms differ by 0.05 e or more.", "A Bader charge is not an oxidation state: in a salt it's usually smaller, and in an alloy it also counts how the atoms share the space.", "Our own script averages the atoms' charges, and gives any maximum of the density on a bond between two like atoms of a non-metal or metalloid to those atoms.", "Electrons between the atoms, as in an electride, count as an atom's unless the density has a maximum there.", "The remaining notes are on the crystal's structure and ground state.", "r²SCAN puts the magnetic metals Cr, Fe and Co too low in energy beside many of their compounds, so one that has been made can seem unstable, most of all where that element is among its competing phases.", "r²SCAN can give a metal moments that are too large, or that the real one lacks, and can choose the wrong order."], "caution": "The crystal's structure or ground state is in some doubt; see the notes after the results.", "values": {"mean_charges_e": {"Co": -0.02, "Ag": -0.37, "Zn": 0.14}, "charges_of_unlike_sites_e": {"Zn1": 0.19, "Zn2": 0.12}, "mean_basin_volumes_Å3": {"Co": 12.9, "Ag": 16.6, "Zn": 12.5}}, "structure": {"cell": {"a": 3.848, "b": 11.674, "c": 3.552}, "sites": [["Co", "4i", 0, 0.3311, 0], ["Ag", "2a", 0, 0, 0], ["Zn", "2c", 0.5, 0, 0.5], ["Zn", "4j", 0, 0.1753, 0.5]], "relaxed_in": "r²SCAN", "starting_structure": "a guess, made by putting other elements into a known structure and scaling its cell"}, "ground_state": {"method": "r²SCAN", "program": "our DFT code", "energy_above_hull_meV_per_atom": 100, "magnetic_order": "ferromagnetic", "kind_of_order_is_decided_in_this_method": false}, "notes_on_the_results": {"notes": ["The remaining notes are on the crystal's structure and ground state.", "The crystal's relaxation moved far from the starting structure."]}, "run_times": {"this_property": ["Our DFT code, r²SCAN single point with Bader charges (12 atoms, 576 k-points, spin-polarised): 74 s on 16 vCPUs (AMD EPYC)."]}}